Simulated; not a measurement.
{"material": "Mo₂C on AlGaN₂(0001)", "family": "contacts to nitride semiconductors", "design": {"semiconductor": "AlGaN2", "face": "(0001)", "contact": "Mo2C"}, "name": "Mo₂C on AlGaN₂(0001)", "semiconductor": "AlGaN2", "semiconductor_face": "(0001)", "contact": "Mo2C", "contact_structure": "ζ-Fe₂N type", "contact_space_group": "Pbcn", "spin": "none, so any magnetic order is left out", "terminating_element": null, "segregated_element": null, "method": "Periodic cells of alternating semiconductor and contact, each with two interfaces and its own orientation of the contact, which takes the strain. The learned potential PET-MAD chose each cell's endings and arrangement. Our DFT code then relaxed all but the semiconductor's middle in r²SCAN (PAW, 480 eV). A barrier joins r²SCAN's Fermi level to the bulk's HSE06 band edges through the electrostatic potential in that middle, with spin–orbit coupling in the valence edge. It is the named face's, and the interface energy is the mean of that face's and the opposite one's. The interface energy is against the bulk semiconductor and the strained contact, whose strain energy is the learned potential's, at the chemical potentials given, which are in the middle of any range that is left free, and against the pure element for any added atoms. That with no reservoir has each cell at the potentials that favour it least, of those that the two crystals allow with the difference between the two mixed elements held as given. A relaxation has settled once its forces are under 0.12 eV/Å and the next step promises under 0.03 eV, or once they are under 0.35 eV/Å and two steps have gained under 0.03 eV.", "check_against_measurements": {"summary": "This method failed its comparison with measurements on such contacts. Against published electron barriers of 13 contacts on GaN and AlN, it was 1.16 eV off (root mean square), though studies of n-type and p-type layers differ by more than that among themselves. Within one study, the difference between two contacts was 1.00 eV off, which is worse than the 0.42 eV of predicting none. AlGaN₂, BN, most compounds and interface energies are unchecked. That comparison came before the search was made to favour stoichiometric faces, and a rerun of most of its cases was still worse than predicting none. The calculated gaps of GaN and AlN are 3.15 and 5.61 eV, against a measured 3.43 (Liu et al., MRS Proceedings) and 6.02 (Physical Review B 82, 075208, 2010). So these values are this method's, and aren't known to be a real contact's.", "properties": {}}, "notes": ["with one cell, the barrier is that of the arrangement found, and another search could give a different one", "across this face the ordered alloy is a stack of pure planes, and each face is tried with only three of its four endings, so which parent compound's layer the contact meets, and a surplus of up to a plane, needn't be a preference", "on this polar face the barrier is rough, as the potential's slope in the semiconductor's middle is followed in a straight line to the face", "every interface is clean and at 0 K; the search lets the outer 3 to 4 Å of each crystal mix, which for a reactive metal can take up most or all of the contact, as that may be only 11 Å thick", "the search is short and can miss the lowest arrangement, and the barriers have no image lowering or band bending", "the k-mesh is shifted to leave out the zone's centre, so states at a band's very edge aren't sampled; a negative barrier means that the Fermi level lies in the band, and its size is rough", "VASP supplied the band edges' small steps from the k-mesh to the true extrema, and the spin–orbit shift", "the two mixed elements' chemical potentials differ as the energies of formation of AlN and GaN do, or as nearly as the contact allows", "in choosing the cells, any more or less N than a stoichiometric face has was priced at whichever end of the semiconductor's range of chemical potentials favours it least", "AlGaN₂ is an ordered crystal, which stands for the alloy with equal parts", "the search could add or remove outer atoms, so the element that meets the contact needn't be the one that usually ends this face"], "caution": "Some of these results are doubtful; see the notes after them.", "electron_barrier_eV": 2.37, "hole_barrier_eV": 1.82, "hse06_band_gap_eV": 4.18, "interface_energy_J_per_m2": 0.91, "interface_energy_with_no_reservoir_J_per_m2": 1.51, "values_are": "means over the cells", "cells_without_a_result": 0, "barrier_standard_error_eV": 0.27, "barrier_standard_error_is": "from the 0.27 eV by which such a contact's cells usually scatter", "chemical_potentials_against_the_elements_eV": {"Al": -2.6, "Ga": -0.65, "N": -0.65, "Mo": -0.13, "C": -0.26}, "cells": [{"contact_face": "(100)", "contact_strains_percent": [4.6, 4.0], "area_angstrom2": 34.3, "formula": "C12Al16Ga16Mo24N36", "electron_barrier_eV": 2.37, "hole_barrier_eV": 1.82, "interface_energy_J_per_m2": 0.91, "rough_electron_barrier_at_the_opposite_face_eV": 1.8, "k_mesh": [6, 4, 1], "largest_force_eV_per_angstrom": 0.111, "relaxation_settled": true, "thickest_mixed_layer_angstrom": 0.0, "contact_atoms": 36, "contact_atoms_over_3.6_angstrom_from_the_semiconductors": 20, "structure_from_the_learned_potential": {"lattice_angstrom": [[0.0, 5.448, 0.0], [-6.291, 0.0, 0.0], [3.139, -0.009, 34.969]], "species": ["C", "C", "C", "C", "Mo", "Mo", "Mo", "Mo", "N", "N", "N", "N", "Ga", "Ga", "Ga", "Ga", "N", "N", "N", "N", "Al", "Al", "Al", "Al", "N", "N", "N", "N", "Ga", "Ga", "Ga", "Ga", "N", "N", "N", "N", "Al", "Al", "Al", "Al", "N", "N", "N", "N", "Ga", "Ga", "Ga", "Ga", "N", "N", "N", "N", "Al", "Al", "Al", "Al", "N", "N", "N", "N", "Ga", "Ga", "Ga", "Ga", "N", "N", "N", "N", "Al", "Al", "Al", "Al", "N", "N", "N", "N", "Mo", "Mo", "Mo", "Mo", "C", "C", "Mo", "Mo", "Mo", "Mo", "C", "C", "Mo", "Mo", "Mo", "Mo", "C", "C", "Mo", "Mo", "Mo", "Mo", "C", "C", "Mo", "Mo", "Mo", "Mo"], "cartesian_positions_angstrom": [[-3.129, 3.659, -13.778], [-4.728, 0.936, -13.778], [0.008, 3.621, -13.427], [-1.574, 0.896, -13.428], [-3.21, 5.416, -12.604], [-4.645, 2.693, -12.604], [-1.65, 2.761, -12.566], [-6.201, 0.039, -12.566], [-1.576, 2.722, -10.507], [0.004, 5.447, -10.506], [-3.148, 5.446, -10.516], [-4.714, 2.722, -10.516], [-1.577, 4.543, -9.858], [0.005, 1.82, -9.858], [-3.15, 1.808, -9.857], [-4.712, 4.533, -9.858], [-1.573, 4.539, -7.907], [0.001, 1.815, -7.907], [-3.146, 1.815, -7.905], [-4.717, 4.539, -7.905], [0.0, 5.447, -7.317], [-1.572, 2.723, -7.317], [-3.145, 5.448, -7.314], [-4.718, 2.724, -7.314], [-3.147, 5.448, -5.433], [-4.719, 2.724, -5.433], [-0.001, 0.001, -5.434], [-1.574, 2.725, -5.434], [-4.719, 4.54, -4.755], [-6.292, 1.817, -4.755], [-1.573, 4.541, -4.755], [-3.146, 1.817, -4.755], [-4.718, 4.54, -2.798], [-6.291, 1.816, -2.798], [-1.573, 4.54, -2.798], [-3.145, 1.816, -2.798], [-3.145, 5.448, -2.226], [-4.718, 2.724, -2.226], [0.0, 0.0, -2.226], [-1.573, 2.724, -2.226], [-3.145, 5.448, -0.334], [-4.718, 2.724, -0.334], [0.0, 0.0, -0.334], [-1.573, 2.724, -0.334], [-4.718, 4.54, 0.334], [-6.291, 1.816, 0.334], [-1.573, 4.54, 0.334], [-3.145, 1.816, 0.334], [-4.718, 4.54, 2.3], [-6.291, 1.816, 2.3], [-1.573, 4.54, 2.3], [-3.145, 1.816, 2.3], [-3.145, 5.448, 2.872], [-4.718, 2.724, 2.872], [0.0, 0.0, 2.872], [-1.573, 2.724, 2.872], [-3.145, 5.448, 4.769], [-4.721, 2.725, 4.769], [-0.002, 0.001, 4.77], [-1.573, 2.726, 4.77], [-4.718, 4.541, 5.426], [-6.292, 1.817, 5.43], [-1.573, 4.542, 5.43], [-3.147, 1.817, 5.426], [-4.717, 4.538, 7.391], [-3.148, 1.814, 7.391], [-1.572, 4.543, 7.399], [-0.002, 1.819, 7.399], [-1.58, 2.726, 7.965], [-6.286, 0.002, 7.965], [-4.717, 2.724, 7.964], [-3.148, 5.448, 7.964], [-1.614, 2.743, 9.869], [-6.253, 0.02, 9.87], [-3.167, 5.431, 9.866], [-4.701, 2.706, 9.866], [-4.684, 4.547, 10.953], [-3.183, 1.827, 10.955], [0.002, 1.803, 10.956], [-1.584, 4.529, 10.957], [-6.278, 3.61, 12.222], [-1.592, 0.888, 12.225], [-3.204, 5.395, 13.17], [-4.665, 2.673, 13.17], [-1.6, 2.724, 13.181], [-6.27, 5.445, 13.18], [-4.718, 0.902, 14.374], [-3.152, 3.626, 14.376], [-0.0, 1.8, 15.521], [-1.578, 4.526, 15.521], [-3.194, 1.846, 15.538], [-4.674, 4.571, 15.539], [0.008, 3.629, 16.633], [-1.588, 0.906, 16.636], [-3.166, 5.387, 17.744], [-4.706, 2.667, 17.746], [-0.033, 5.436, 17.77], [-1.546, 2.715, 17.769], [-4.726, 0.866, 18.806], [-3.145, 3.589, 18.806], [0.05, 1.775, 20.116], [-1.629, 4.497, 20.117], [-3.278, 1.868, 20.135], [-4.593, 4.592, 20.137]]}, "structure_relaxed_in_r2scan": {"lattice_angstrom": [[0.0, 5.448, 0.0], [-6.291, 0.0, 0.0], [3.144, -0.061, 35.024]], "species": ["C", "C", "C", "C", "Mo", "Mo", "Mo", "Mo", "N", "N", "N", "N", "Ga", "Ga", "Ga", "Ga", "N", "N", "N", "N", "Al", "Al", "Al", "Al", "N", "N", "N", "N", "Ga", "Ga", "Ga", "Ga", "N", "N", "N", "N", "Al", "Al", "Al", "Al", "N", "N", "N", "N", "Ga", "Ga", "Ga", "Ga", "N", "N", "N", "N", "Al", "Al", "Al", "Al", "N", "N", "N", "N", "Ga", "Ga", "Ga", "Ga", "N", "N", "N", "N", "Al", "Al", "Al", "Al", "N", "N", "N", "N", "Mo", "Mo", "Mo", "Mo", "C", "C", "Mo", "Mo", "Mo", "Mo", "C", "C", "Mo", "Mo", "Mo", "Mo", "C", "C", "Mo", "Mo", "Mo", "Mo", "C", "C", "Mo", "Mo", "Mo", "Mo"], "cartesian_positions_angstrom": [[-3.154, 3.634, -13.725], [-4.71, 0.91, -13.724], [-0.003, 3.639, -13.515], [-1.57, 0.916, -13.515], [-3.178, 5.432, -12.622], [-4.685, 2.708, -12.623], [-1.611, 2.739, -12.622], [-6.252, 0.015, -12.622], [-1.576, 2.728, -10.522], [0.004, 5.452, -10.522], [-3.144, 5.449, -10.52], [-4.718, 2.725, -10.521], [-1.573, 4.544, -9.866], [0.001, 1.82, -9.866], [-3.149, 1.818, -9.864], [-4.714, 4.542, -9.864], [-1.571, 4.54, -7.898], [-0.002, 1.816, -7.898], [-3.145, 1.814, -7.896], [-4.718, 4.538, -7.896], [0.001, 5.448, -7.317], [-1.573, 2.724, -7.317], [-3.145, 5.447, -7.317], [-4.718, 2.723, -7.317], [-3.145, 5.448, -5.426], [-4.718, 2.724, -5.426], [0.0, 0.001, -5.425], [-1.573, 2.725, -5.425], [-4.718, 4.54, -4.758], [-6.291, 1.817, -4.758], [-1.572, 4.541, -4.758], [-3.145, 1.816, -4.758], [-4.718, 4.54, -2.798], [-6.291, 1.816, -2.798], [-1.573, 4.54, -2.798], [-3.145, 1.816, -2.798], [-3.145, 5.448, -2.226], [-4.718, 2.724, -2.226], [0.0, 0.0, -2.226], [-1.573, 2.724, -2.226], [-3.145, 5.448, -0.334], [-4.718, 2.724, -0.334], [0.0, 0.0, -0.334], [-1.573, 2.724, -0.334], [-4.718, 4.54, 0.334], [-6.291, 1.816, 0.334], [-1.573, 4.54, 0.334], [-3.145, 1.816, 0.334], [-4.718, 4.54, 2.3], [-6.291, 1.816, 2.3], [-1.573, 4.54, 2.3], [-3.145, 1.816, 2.3], [-3.145, 5.448, 2.872], [-4.718, 2.724, 2.872], [0.0, 0.0, 2.872], [-1.573, 2.724, 2.872], [-3.144, 5.45, 4.764], [-4.72, 2.726, 4.764], [-0.0, 0.002, 4.763], [-1.572, 2.726, 4.763], [-4.719, 4.543, 5.428], [-6.292, 1.818, 5.431], [-1.572, 4.542, 5.432], [-3.145, 1.819, 5.428], [-4.718, 4.543, 7.387], [-3.147, 1.819, 7.387], [-1.571, 4.542, 7.392], [-0.003, 1.817, 7.392], [-1.575, 2.725, 7.975], [-6.29, 0.0, 7.975], [-4.72, 2.729, 7.959], [-3.144, 5.453, 7.96], [-1.601, 2.734, 9.864], [-6.263, 0.011, 9.864], [-3.149, 5.435, 9.85], [-4.716, 2.711, 9.849], [-4.649, 4.562, 10.958], [-3.212, 1.843, 10.959], [0.086, 1.744, 10.935], [-1.663, 4.469, 10.936], [-6.281, 3.601, 12.19], [-1.585, 0.877, 12.191], [-3.186, 5.39, 13.188], [-4.68, 2.666, 13.187], [-1.596, 2.696, 13.176], [-6.271, 5.419, 13.176], [-4.694, 0.891, 14.405], [-3.172, 3.615, 14.406], [-0.004, 1.794, 15.552], [-1.572, 4.518, 15.552], [-3.167, 1.844, 15.555], [-4.7, 4.568, 15.555], [-0.02, 3.614, 16.652], [-1.556, 0.89, 16.652], [-3.123, 5.386, 17.82], [-4.745, 2.663, 17.821], [-0.034, 5.409, 17.845], [-1.542, 2.685, 17.845], [-4.692, 0.857, 18.827], [-3.174, 3.581, 18.828], [-0.001, 1.737, 20.131], [-1.574, 4.463, 20.132], [-3.15, 1.806, 20.126], [-4.718, 4.531, 20.126]]}}], "notes_on_the_results": {"notes": ["in cell 1 the two interfaces together hold much more N than the semiconductor's formula gives, as the search could add and remove atoms; a real contact with less N to draw on could have another barrier", "the search could add or remove atoms at the chemical potentials given, as if from a reservoir, and the interface energy includes what that gained; had the two crystals been their only source, with pure elements left over or the alloy's proportions shifted, the same cells would give 1.51 J/m², or less if those elements reacted in turn"]}, "run_times": ["structure search with the learned potential PET-MAD, 2 runs (104 to 179 atoms): 577 to 853 s each on 16 vCPUs (AMD EPYC).", "r²SCAN relaxation in our DFT code (104 atoms): 162 s on 16 vCPUs (AMD EPYC).", "r²SCAN single point in our DFT code (104 atoms): 416 s on 16 vCPUs (Intel Xeon)."]}